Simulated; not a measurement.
{"material": "amorphous Dy₀.₈Mg₀.₂O₁.₄ on GaN", "family": "amorphous insulators on GaN and silicon carbide", "design": {"channel": "GaN", "host": "Dy", "guest": "Mg", "share": 0.2, "nitrogen": 0}, "what": "one periodic stack of amorphous Dy₀.₈Mg₀.₂O₁.₄ and GaN(0001), with two interfaces", "formula": "Dy36Ga120Mg9H18N120O72", "method": "Quenched from the melt with the learned potential PET-MAD, and partly relaxed in r²SCAN (our DFT code) with the channel's inner planes held. The barriers use this stack's line-up, HSE06 edges for the channel, and dielectric-dependent PBE0 edges for the vibrating glass. The channel is two mirrored halves, whose backs are capped with hydrogen and face each other across a gap.", "check_against_measurements": {"summary": "Barriers for holes were compared with 18 photoemission values from three groups, mostly of simple oxides on GaN. A change of insulator within one group's values was 0.63 eV off, against 1.03 eV for predicting no change, but among the metal oxides alone it was hardly better than predicting no change. Barriers for electrons failed the same check (1.6 eV off, no better than no change), and oxynitrides, the interface's own dipole and the other properties are unchecked.", "properties": {"barrier for holes": {"bar": "missed, with an error in a change of 0.63 eV, where 0.5 was allowed and predicting no change gives 1.03", "least_change_taken_as_resolved": "0.65 eV"}}, "failed": {"barrier for electrons": "an error in a change of 1.63 eV, against a bar of 0.50 and 1.60 for predicting no change"}}, "caveats": ["The learned potential treated Dy as Y. DFT has Dy with its 4f shell in the core, so the edges leave out any 4f levels.", "The hybrid's gaps of these glasses can miss those of real films by about 2 eV either way. Silica's is 9.9 eV against a measured 8.9 (Afanas'ev and Stesmans, 2000), and MgO's barriers on GaN are 2.3 eV for holes and 0.1 for electrons, against a measured 1.2 and 2.8 (Supardan and colleagues, 2019)."], "caution": "Some of these results are doubtful; see the notes after them.", "quench_ps": 13.8, "barriers_ev": {"electrons": 0.669, "holes": 1.603}, "r2scan_gap_at_one_k_point_ev": 2.364, "largest_force_left_ev_angstrom": 0.09, "structure_from_learned_potential": {"lattice_angstrom": [[9.567, 5.524, 0.0], [-9.567, 5.524, 0.0], [0.0, 0.0, 47.882]], "sites_fractional": [["Ga", 0.9986, 0.5036, 0.5883], ["Ga", 0.1665, 0.8351, 0.5855], ["Ga", 0.0001, 0.0026, 0.5867], ["Ga", 0.1754, 0.3413, 0.5852], ["Ga", 0.3404, 0.6754, 0.5862], ["Ga", 0.3318, 0.1734, 0.5828], ["Ga", 0.5065, 0.51, 0.5854], ["Ga", 0.6699, 0.842, 0.5868], ["Ga", 0.5028, 0.0056, 0.5829], ["Ga", 0.6574, 0.3364, 0.5887], ["Ga", 0.8346, 0.6713, 0.5902], ["Ga", 0.8295, 0.1725, 0.5852], ["N", 0.167, 0.6671, 0.5736], ["N", 0.3315, 0.003, 0.5719], ["N", 0.1622, 0.1699, 0.5717], ["N", 0.3378, 0.5076, 0.5721], ["N", 0.5037, 0.8382, 0.5716], ["N", 0.4996, 0.3405, 0.5716], ["N", 0.6746, 0.6767, 0.5733], ["N", 0.8349, 0.0075, 0.5728], ["N", 0.6678, 0.1765, 0.5717], ["N", 0.8324, 0.5038, 0.5749], ["N", 0.9995, 0.8355, 0.5735], ["N", 0.0032, 0.3394, 0.5741], ["Ga", 0.1665, 0.666, 0.5323], ["Ga", 0.3325, 0.9998, 0.5313], ["Ga", 0.1651, 0.1666, 0.5313], ["Ga", 0.3345, 0.5011, 0.5316], ["Ga", 0.5007, 0.8333, 0.5314], ["Ga", 0.5012, 0.3348, 0.5315], ["Ga", 0.6688, 0.6684, 0.5325], ["Ga", 0.8333, 0.0006, 0.5321], ["Ga", 0.6673, 0.169, 0.5315], ["Ga", 0.8329, 0.5007, 0.5333], ["Ga", 0.999, 0.8331, 0.5325], ["Ga", 0.0006, 0.3346, 0.5324], ["N", 0.0, 0.5, 0.5184], ["N", 0.1667, 0.8333, 0.5184], ["N", 0.0, 0.0, 0.5184], ["N", 0.1667, 0.3333, 0.5184], ["N", 0.3333, 0.6667, 0.5184], ["N", 0.3333, 0.1667, 0.5184], ["N", 0.5, 0.5, 0.5184], ["N", 0.6667, 0.8333, 0.5184], ["N", 0.5, 0.0, 0.5184], ["N", 0.6667, 0.3333, 0.5184], ["N", 0.8333, 0.6667, 0.5184], ["N", 0.8333, 0.1667, 0.5184], ["Ga", 0.0, 0.5, 0.4775], ["Ga", 0.1667, 0.8333, 0.4775], ["Ga", 0.0, 0.0, 0.4775], ["Ga", 0.1667, 0.3333, 0.4775], ["Ga", 0.3333, 0.6667, 0.4775], ["Ga", 0.3333, 0.1667, 0.4775], ["Ga", 0.5, 0.5, 0.4775], ["Ga", 0.6667, 0.8333, 0.4775], ["Ga", 0.5, 0.0, 0.4775], ["Ga", 0.6667, 0.3333, 0.4775], ["Ga", 0.8333, 0.6667, 0.4775], ["Ga", 0.8333, 0.1667, 0.4775], ["N", 0.1667, 0.6667, 0.4641], ["N", 0.3333, 1.0, 0.4641], ["N", 0.1667, 0.1667, 0.4641], ["N", 0.3333, 0.5, 0.4641], ["N", 0.5, 0.8333, 0.4641], ["N", 0.5, 0.3333, 0.4641], ["N", 0.6667, 0.6667, 0.4641], ["N", 0.8333, 1.0, 0.4641], ["N", 0.6667, 0.1667, 0.4641], ["N", 0.8333, 0.5, 0.4641], ["N", 0.0, 0.8333, 0.4641], ["N", 1.0, 0.3333, 0.4641], ["Ga", 0.1667, 0.6667, 0.4233], ["Ga", 0.3333, 1.0, 0.4233], ["Ga", 0.1667, 0.1667, 0.4233], ["Ga", 0.3333, 0.5, 0.4233], ["Ga", 0.5, 0.8333, 0.4233], ["Ga", 0.5, 0.3333, 0.4233], ["Ga", 0.6667, 0.6667, 0.4233], ["Ga", 0.8333, 1.0, 0.4233], ["Ga", 0.6667, 0.1667, 0.4233], ["Ga", 0.8333, 0.5, 0.4233], ["Ga", 0.0, 0.8333, 0.4233], ["Ga", 1.0, 0.3333, 0.4233], ["N", 0.0, 0.5, 0.4099], ["N", 0.1667, 0.8333, 0.4099], ["N", 0.0, 0.0, 0.4099], ["N", 0.1667, 0.3333, 0.4099], ["N", 0.3333, 0.6667, 0.4099], ["N", 0.3333, 0.1667, 0.4099], ["N", 0.5, 0.5, 0.4099], ["N", 0.6667, 0.8333, 0.4099], ["N", 0.5, 0.0, 0.4099], ["N", 0.6667, 0.3333, 0.4099], ["N", 0.8333, 0.6667, 0.4099], ["N", 0.8333, 0.1667, 0.4099], ["Ga", 0.0, 0.5, 0.369], ["Ga", 0.1667, 0.8333, 0.369], ["Ga", 0.0, 0.0, 0.369], ["Ga", 0.1667, 0.3333, 0.369], ["Ga", 0.3333, 0.6667, 0.369], ["Ga", 0.3333, 0.1667, 0.369], ["Ga", 0.5, 0.5, 0.369], ["Ga", 0.6667, 0.8333, 0.369], ["Ga", 0.5, 0.0, 0.369], ["Ga", 0.6667, 0.3333, 0.369], ["Ga", 0.8333, 0.6667, 0.369], ["Ga", 0.8333, 0.1667, 0.369], ["N", 0.1667, 0.6667, 0.3556], ["N", 0.3333, 1.0, 0.3556], ["N", 0.1667, 0.1667, 0.3556], ["N", 0.3333, 0.5, 0.3556], ["N", 0.5, 0.8333, 0.3556], ["N", 0.5, 0.3333, 0.3556], ["N", 0.6667, 0.6667, 0.3556], ["N", 0.8333, 1.0, 0.3556], ["N", 0.6667, 0.1667, 0.3556], ["N", 0.8333, 0.5, 0.3556], ["N", 0.0, 0.8333, 0.3556], ["N", 1.0, 0.3333, 0.3556], ["H", 0.3333, 1.0, 0.3343], ["H", 0.1667, 0.1667, 0.3343], ["H", 0.3333, 0.5, 0.3343], ["H", 0.5, 0.8333, 0.3343], ["H", 0.6667, 0.6667, 0.3343], ["H", 0.6667, 0.1667, 0.3343], ["H", 0.8333, 0.5, 0.3343], ["H", 0.0, 0.8333, 0.3343], ["H", 1.0, 0.3333, 0.3343], ["Ga", 0.0049, 0.5013, 0.9989], ["Ga", 0.1697, 0.8304, 0.9991], ["Ga", 0.9971, 0.9898, 0.0003], ["Ga", 0.1634, 0.3293, 0.9984], ["Ga", 0.3424, 0.6669, 0.9996], ["Ga", 0.3346, 0.1627, 0.0016], ["Ga", 0.4976, 0.4902, 1.0], ["Ga", 0.6665, 0.825, 0.0003], ["Ga", 0.4991, 0.9966, 0.0024], ["Ga", 0.6653, 0.3222, 0.9982], ["Ga", 0.8283, 0.6556, 0.0021], ["Ga", 0.8276, 0.1563, 0.0008], ["N", 0.1728, 0.6654, 0.0128], ["N", 0.3305, 0.9947, 0.0144], ["N", 0.1633, 0.1616, 0.0126], ["N", 0.3311, 0.4941, 0.0124], ["N", 0.504, 0.831, 0.0144], ["N", 0.5024, 0.3279, 0.0138], ["N", 0.6627, 0.6586, 0.0141], ["N", 0.8331, 0.9922, 0.0136], ["N", 0.6665, 0.1624, 0.0144], ["N", 0.8332, 0.4901, 0.0131], ["N", 0.9994, 0.8254, 0.0132], ["N", 0.9972, 0.3288, 0.0123], ["Ga", 0.1676, 0.6667, 0.0537], ["Ga", 0.3325, 0.999, 0.0547], ["Ga", 0.1662, 0.1665, 0.0538], ["Ga", 0.3328, 0.499, 0.0537], ["Ga", 0.5006, 0.8328, 0.0546], ["Ga", 0.5013, 0.3332, 0.0542], ["Ga", 0.6658, 0.6658, 0.0545], ["Ga", 0.8333, 0.999, 0.0543], ["Ga", 0.6669, 0.1671, 0.0546], ["Ga", 0.8332, 0.4976, 0.0538], ["Ga", 0.0005, 0.8326, 0.0541], ["Ga", 0.9997, 0.3331, 0.0535], ["N", 0.0, 0.5, 0.0676], ["N", 0.1667, 0.8333, 0.0676], ["N", 0.0, 0.0, 0.0676], ["N", 0.1667, 0.3333, 0.0676], ["N", 0.3333, 0.6667, 0.0676], ["N", 0.3333, 0.1667, 0.0676], ["N", 0.5, 0.5, 0.0676], ["N", 0.6667, 0.8333, 0.0676], ["N", 0.5, 0.0, 0.0676], ["N", 0.6667, 0.3333, 0.0676], ["N", 0.8333, 0.6667, 0.0676], ["N", 0.8333, 0.1667, 0.0676], ["Ga", 0.0, 0.5, 0.1085], ["Ga", 0.1667, 0.8333, 0.1085], ["Ga", 0.0, 0.0, 0.1085], ["Ga", 0.1667, 0.3333, 0.1085], ["Ga", 0.3333, 0.6667, 0.1085], ["Ga", 0.3333, 0.1667, 0.1085], ["Ga", 0.5, 0.5, 0.1085], ["Ga", 0.6667, 0.8333, 0.1085], ["Ga", 0.5, 0.0, 0.1085], ["Ga", 0.6667, 0.3333, 0.1085], ["Ga", 0.8333, 0.6667, 0.1085], ["Ga", 0.8333, 0.1667, 0.1085], ["N", 0.1667, 0.6667, 0.1219], ["N", 0.3333, 1.0, 0.1219], ["N", 0.1667, 0.1667, 0.1219], ["N", 0.3333, 0.5, 0.1219], ["N", 0.5, 0.8333, 0.1219], ["N", 0.5, 0.3333, 0.1219], ["N", 0.6667, 0.6667, 0.1219], ["N", 0.8333, 1.0, 0.1219], ["N", 0.6667, 0.1667, 0.1219], ["N", 0.8333, 0.5, 0.1219], ["N", 0.0, 0.8333, 0.1219], ["N", 1.0, 0.3333, 0.1219], ["Ga", 0.1667, 0.6667, 0.1627], ["Ga", 0.3333, 1.0, 0.1627], ["Ga", 0.1667, 0.1667, 0.1627], ["Ga", 0.3333, 0.5, 0.1627], ["Ga", 0.5, 0.8333, 0.1627], ["Ga", 0.5, 0.3333, 0.1627], ["Ga", 0.6667, 0.6667, 0.1627], ["Ga", 0.8333, 1.0, 0.1627], ["Ga", 0.6667, 0.1667, 0.1627], ["Ga", 0.8333, 0.5, 0.1627], ["Ga", 0.0, 0.8333, 0.1627], ["Ga", 1.0, 0.3333, 0.1627], ["N", 0.0, 0.5, 0.1761], ["N", 0.1667, 0.8333, 0.1761], ["N", 0.0, 0.0, 0.1761], ["N", 0.1667, 0.3333, 0.1761], ["N", 0.3333, 0.6667, 0.1761], ["N", 0.3333, 0.1667, 0.1761], ["N", 0.5, 0.5, 0.1761], ["N", 0.6667, 0.8333, 0.1761], ["N", 0.5, 0.0, 0.1761], ["N", 0.6667, 0.3333, 0.1761], ["N", 0.8333, 0.6667, 0.1761], ["N", 0.8333, 0.1667, 0.1761], ["Ga", 0.0, 0.5, 0.217], ["Ga", 0.1667, 0.8333, 0.217], ["Ga", 0.0, 0.0, 0.217], ["Ga", 0.1667, 0.3333, 0.217], ["Ga", 0.3333, 0.6667, 0.217], ["Ga", 0.3333, 0.1667, 0.217], ["Ga", 0.5, 0.5, 0.217], ["Ga", 0.6667, 0.8333, 0.217], ["Ga", 0.5, 0.0, 0.217], ["Ga", 0.6667, 0.3333, 0.217], ["Ga", 0.8333, 0.6667, 0.217], ["Ga", 0.8333, 0.1667, 0.217], ["N", 0.1667, 0.6667, 0.2303], ["N", 0.3333, 1.0, 0.2303], ["N", 0.1667, 0.1667, 0.2303], ["N", 0.3333, 0.5, 0.2303], ["N", 0.5, 0.8333, 0.2303], ["N", 0.5, 0.3333, 0.2303], ["N", 0.6667, 0.6667, 0.2303], ["N", 0.8333, 1.0, 0.2303], ["N", 0.6667, 0.1667, 0.2303], ["N", 0.8333, 0.5, 0.2303], ["N", 0.0, 0.8333, 0.2303], ["N", 1.0, 0.3333, 0.2303], ["H", 0.3333, 1.0, 0.2516], ["H", 0.1667, 0.1667, 0.2516], ["H", 0.3333, 0.5, 0.2516], ["H", 0.5, 0.8333, 0.2516], ["H", 0.6667, 0.6667, 0.2516], ["H", 0.6667, 0.1667, 0.2516], ["H", 0.8333, 0.5, 0.2516], ["H", 0.0, 0.8333, 0.2516], ["H", 1.0, 0.3333, 0.2516], ["O", 0.2706, 0.1004, 0.9052], ["Dy", 0.7992, 0.632, 0.8757], ["Mg", 0.8278, 0.9862, 0.9433], ["O", 0.464, 0.2998, 0.7877], ["Dy", 0.4652, 0.1245, 0.9355], ["O", 0.6676, 0.5658, 0.9111], ["O", 0.5025, 0.4783, 0.9617], ["Dy", 0.4612, 0.1099, 0.7725], ["O", 0.4581, 0.9974, 0.6753], ["O", 0.9887, 0.0053, 0.6252], ["O", 0.3891, 0.6954, 0.9612], ["O", 0.672, 0.8555, 0.6257], ["Dy", 0.3714, 0.5708, 0.862], ["O", 0.4949, 0.0011, 0.9647], ["Dy", 0.8319, 0.954, 0.8795], ["O", 0.8474, 0.0428, 0.6737], ["O", 0.3605, 0.6731, 0.7288], ["Dy", 0.6763, 0.9503, 0.7611], ["Mg", 0.665, 0.4724, 0.9462], ["O", 0.0314, 0.8673, 0.6805], ["O", 0.1833, 0.6473, 0.7938], ["O", 0.577, 0.1966, 0.8917], ["Dy", 0.3146, 0.3131, 0.8138], ["Dy", 0.8696, 0.1337, 0.8174], ["O", 0.9384, 0.3972, 0.7271], ["O", 0.5648, 0.4415, 0.7144], ["Mg", 0.7991, 0.3411, 0.6418], ["Dy", 0.0516, 0.9684, 0.787], ["O", 0.638, 0.3352, 0.6264], ["O", 0.082, 0.0478, 0.7459], ["O", 0.1083, 0.7278, 0.8472], ["Dy", 0.164, 0.1469, 0.9397], ["Mg", 0.0759, 0.2179, 0.7585], ["O", 0.6154, 0.9903, 0.7211], ["O", 0.8146, 0.6321, 0.9641], ["O", 0.8778, 0.1461, 0.7514], ["Dy", 0.8478, 0.1876, 0.7059], ["O", 0.9507, 0.352, 0.896], ["O", 0.2143, 0.4053, 0.75], ["O", 0.5213, 0.5301, 0.6233], ["O", 0.8565, 0.6906, 0.6292], ["Dy", 0.9571, 0.3133, 0.9404], ["O", 0.3676, 0.8894, 0.9114], ["O", 0.8476, 0.4744, 0.8578], ["O", 0.1423, 0.3128, 0.9594], ["O", 0.3193, 0.1803, 0.6207], ["O", 0.7235, 0.2391, 0.6775], ["Dy", 0.8232, 0.3186, 0.7658], ["Dy", 0.5229, 0.6299, 0.9331], ["O", 0.9931, 0.4991, 0.6293], ["Dy", 0.0295, 0.7012, 0.654], ["O", 0.1026, 0.1751, 0.7976], ["O", 0.6301, 0.7518, 0.678], ["Dy", 0.6055, 0.7556, 0.8155], ["Dy", 0.3907, 0.3556, 0.6478], ["Mg", 0.4049, 0.1913, 0.874], ["O", 0.6695, 0.822, 0.9613], ["O", 0.741, 0.0957, 0.8574], ["Dy", 0.0012, 0.1867, 0.6438], ["Dy", 0.643, 0.0148, 0.6522], ["O", 0.8128, 0.1319, 0.9625], ["Dy", 0.1479, 0.49, 0.714], ["Dy", 0.1997, 0.5305, 0.6493], ["O", 0.177, 0.6644, 0.6829], ["Dy", 0.0989, 0.278, 0.8777], ["O", 0.4141, 0.5404, 0.8142], ["Dy", 0.18, 0.8822, 0.8832], ["Dy", 0.9733, 0.7719, 0.939], ["O", 0.0588, 0.6747, 0.9062], ["Dy", 0.5466, 0.2317, 0.7022], ["Dy", 0.8346, 0.8472, 0.6555], ["O", 0.0362, 0.5142, 0.9603], ["O", 0.4824, 0.8266, 0.7889], ["Mg", 0.5186, 0.6803, 0.643], ["O", 0.3603, 0.6826, 0.6245], ["O", 0.3597, 0.5121, 0.6747], ["O", 0.4597, 0.7886, 0.8475], ["O", 0.1546, 0.4756, 0.856], ["O", 0.809, 0.9219, 0.7972], ["O", 0.6598, 0.1108, 0.7865], ["Dy", 0.3389, 0.6043, 0.7732], ["O", 0.1756, 0.8326, 0.6245], ["O", 0.3626, 0.004, 0.8554], ["Dy", 0.9805, 0.5447, 0.8151], ["O", 0.0553, 0.3296, 0.6807], ["O", 0.6603, 0.9106, 0.9105], ["O", 0.5063, 0.0134, 0.6207], ["O", 0.9783, 0.1242, 0.9133], ["O", 0.9396, 0.3412, 0.8047], ["O", 0.3532, 0.025, 0.7298], ["Dy", 0.3428, 0.0247, 0.6418], ["Dy", 0.3926, 0.8657, 0.7103], ["O", 0.9919, 0.1066, 0.8516], ["O", 0.8227, 0.1862, 0.6247], ["Mg", 0.0373, 0.5397, 0.8761], ["O", 0.3319, 0.1581, 0.9635], ["O", 0.163, 0.8193, 0.9604], ["O", 0.623, 0.272, 0.7453], ["O", 0.251, 0.9756, 0.7949], ["O", 0.5765, 0.6492, 0.7599], ["O", 0.3425, 0.1793, 0.6796], ["O", 0.1966, 0.3538, 0.6248], ["Dy", 0.305, 0.8326, 0.8194], ["O", 0.9481, 0.8418, 0.8943], ["Dy", 0.1771, 0.0306, 0.7082], ["Dy", 0.6234, 0.4698, 0.7608], ["Dy", 0.5286, 0.9703, 0.8772], ["O", 0.8216, 0.5158, 0.7829], ["O", 0.6529, 0.3045, 0.9591], ["Mg", 0.5461, 0.8894, 0.9453], ["Mg", 0.7695, 0.2814, 0.8746], ["Dy", 0.2234, 0.6825, 0.935], ["O", 0.3399, 0.5776, 0.9066], ["Dy", 0.5125, 0.6064, 0.7101], ["O", 0.7074, 0.7427, 0.8548], ["O", 0.9868, 0.9668, 0.9602], ["O", 0.3295, 0.3224, 0.8599]]}, "structure_after_r2scan": {"lattice_angstrom": [[9.567, 5.524, 0.0], [-9.567, 5.524, 0.0], [0.0, 0.0, 47.882]], "sites_fractional": [["Ga", 0.9977, 0.5026, 0.5881], ["Ga", 0.1661, 0.8346, 0.5854], ["Ga", 0.0001, 0.0029, 0.5865], ["Ga", 0.1752, 0.3409, 0.5852], ["Ga", 0.34, 0.6749, 0.5862], ["Ga", 0.3317, 0.1732, 0.5829], ["Ga", 0.506, 0.5088, 0.5854], ["Ga", 0.6694, 0.8413, 0.5868], ["Ga", 0.5024, 0.0056, 0.5832], ["Ga", 0.6573, 0.3365, 0.5884], ["Ga", 0.8347, 0.6713, 0.5898], ["Ga", 0.8284, 0.1714, 0.5849], ["N", 0.1665, 0.6665, 0.5737], ["N", 0.3314, 0.0027, 0.572], ["N", 0.1626, 0.17, 0.5717], ["N", 0.3376, 0.5072, 0.5721], ["N", 0.5035, 0.8384, 0.5718], ["N", 0.4993, 0.3401, 0.5715], ["N", 0.6739, 0.6762, 0.5734], ["N", 0.8343, 0.0068, 0.5728], ["N", 0.667, 0.1758, 0.5717], ["N", 0.8324, 0.5036, 0.5748], ["N", 0.9997, 0.8359, 0.5734], ["N", 0.0027, 0.3384, 0.5741], ["Ga", 0.1664, 0.6659, 0.5323], ["Ga", 0.3327, 0.9999, 0.5314], ["Ga", 0.1653, 0.1667, 0.5314], ["Ga", 0.3343, 0.501, 0.5317], ["Ga", 0.5008, 0.8334, 0.5315], ["Ga", 0.5011, 0.3348, 0.5314], ["Ga", 0.6687, 0.6684, 0.5325], ["Ga", 0.8332, 0.0005, 0.5321], ["Ga", 0.667, 0.1688, 0.5315], ["Ga", 0.8329, 0.5007, 0.5332], ["Ga", 0.999, 0.8331, 0.5324], ["Ga", 0.0006, 0.3345, 0.5324], ["N", 0.0, 0.5, 0.5184], ["N", 0.1667, 0.8333, 0.5184], ["N", 0.0, 0.0, 0.5184], ["N", 0.1667, 0.3333, 0.5184], ["N", 0.3333, 0.6667, 0.5184], ["N", 0.3333, 0.1667, 0.5184], ["N", 0.5, 0.5, 0.5184], ["N", 0.6667, 0.8333, 0.5184], ["N", 0.5, 0.0, 0.5184], ["N", 0.6667, 0.3333, 0.5184], ["N", 0.8333, 0.6667, 0.5184], ["N", 0.8333, 0.1667, 0.5184], ["Ga", 0.0, 0.5, 0.4775], ["Ga", 0.1667, 0.8333, 0.4775], ["Ga", 0.0, 0.0, 0.4775], ["Ga", 0.1667, 0.3333, 0.4775], ["Ga", 0.3333, 0.6667, 0.4775], ["Ga", 0.3333, 0.1667, 0.4775], ["Ga", 0.5, 0.5, 0.4775], ["Ga", 0.6667, 0.8333, 0.4775], ["Ga", 0.5, 0.0, 0.4775], ["Ga", 0.6667, 0.3333, 0.4775], ["Ga", 0.8333, 0.6667, 0.4775], ["Ga", 0.8333, 0.1667, 0.4775], ["N", 0.1667, 0.6667, 0.4641], ["N", 0.3333, 1.0, 0.4641], ["N", 0.1667, 0.1667, 0.4641], ["N", 0.3333, 0.5, 0.4641], ["N", 0.5, 0.8333, 0.4641], ["N", 0.5, 0.3333, 0.4641], ["N", 0.6667, 0.6667, 0.4641], ["N", 0.8333, 1.0, 0.4641], ["N", 0.6667, 0.1667, 0.4641], ["N", 0.8333, 0.5, 0.4641], ["N", 0.0, 0.8333, 0.4641], ["N", 1.0, 0.3333, 0.4641], ["Ga", 0.1667, 0.6667, 0.4233], ["Ga", 0.3333, 1.0, 0.4233], ["Ga", 0.1667, 0.1667, 0.4233], ["Ga", 0.3333, 0.5, 0.4233], ["Ga", 0.5, 0.8333, 0.4233], ["Ga", 0.5, 0.3333, 0.4233], ["Ga", 0.6667, 0.6667, 0.4233], ["Ga", 0.8333, 1.0, 0.4233], ["Ga", 0.6667, 0.1667, 0.4233], ["Ga", 0.8333, 0.5, 0.4233], ["Ga", 0.0, 0.8333, 0.4233], ["Ga", 1.0, 0.3333, 0.4233], ["N", 0.0, 0.5, 0.4099], ["N", 0.1667, 0.8333, 0.4099], ["N", 0.0, 0.0, 0.4099], ["N", 0.1667, 0.3333, 0.4099], ["N", 0.3333, 0.6667, 0.4099], ["N", 0.3333, 0.1667, 0.4099], ["N", 0.5, 0.5, 0.4099], ["N", 0.6667, 0.8333, 0.4099], ["N", 0.5, 0.0, 0.4099], ["N", 0.6667, 0.3333, 0.4099], ["N", 0.8333, 0.6667, 0.4099], ["N", 0.8333, 0.1667, 0.4099], ["Ga", 0.0, 0.5, 0.369], ["Ga", 0.1667, 0.8333, 0.369], ["Ga", 0.0, 0.0, 0.369], ["Ga", 0.1667, 0.3333, 0.369], ["Ga", 0.3333, 0.6667, 0.369], ["Ga", 0.3333, 0.1667, 0.369], ["Ga", 0.5, 0.5, 0.369], ["Ga", 0.6667, 0.8333, 0.369], ["Ga", 0.5, 0.0, 0.369], ["Ga", 0.6667, 0.3333, 0.369], ["Ga", 0.8333, 0.6667, 0.369], ["Ga", 0.8333, 0.1667, 0.369], ["N", 0.1667, 0.6667, 0.3556], ["N", 0.3333, 1.0, 0.3556], ["N", 0.1667, 0.1667, 0.3556], ["N", 0.3333, 0.5, 0.3556], ["N", 0.5, 0.8333, 0.3556], ["N", 0.5, 0.3333, 0.3556], ["N", 0.6667, 0.6667, 0.3556], ["N", 0.8333, 1.0, 0.3556], ["N", 0.6667, 0.1667, 0.3556], ["N", 0.8333, 0.5, 0.3556], ["N", 0.0, 0.8333, 0.3556], ["N", 1.0, 0.3333, 0.3556], ["H", 0.3333, 1.0, 0.3343], ["H", 0.1667, 0.1667, 0.3343], ["H", 0.3333, 0.5, 0.3343], ["H", 0.5, 0.8333, 0.3343], ["H", 0.6667, 0.6667, 0.3343], ["H", 0.6667, 0.1667, 0.3343], ["H", 0.8333, 0.5, 0.3343], ["H", 0.0, 0.8333, 0.3343], ["H", 1.0, 0.3333, 0.3343], ["Ga", 0.0059, 0.5014, 0.9987], ["Ga", 0.1702, 0.8302, 0.999], ["Ga", 0.9985, 0.9907, 0.0004], ["Ga", 0.1641, 0.3301, 0.9982], ["Ga", 0.3433, 0.6682, 0.9993], ["Ga", 0.3356, 0.1635, 0.0013], ["Ga", 0.4986, 0.4917, 0.9996], ["Ga", 0.6676, 0.8258, 0.0001], ["Ga", 0.4996, 0.9981, 0.0022], ["Ga", 0.6662, 0.3237, 0.998], ["Ga", 0.8298, 0.6566, 0.0019], ["Ga", 0.8281, 0.157, 0.0008], ["N", 0.1737, 0.6656, 0.0126], ["N", 0.3309, 0.9954, 0.0142], ["N", 0.1645, 0.1627, 0.0124], ["N", 0.3321, 0.4952, 0.0121], ["N", 0.5052, 0.8326, 0.014], ["N", 0.5032, 0.3292, 0.0135], ["N", 0.664, 0.6596, 0.0139], ["N", 0.8343, 0.993, 0.0135], ["N", 0.6672, 0.1636, 0.0142], ["N", 0.8345, 0.4909, 0.0129], ["N", 0.0006, 0.8261, 0.0131], ["N", 0.998, 0.3291, 0.0123], ["Ga", 0.1678, 0.6667, 0.0537], ["Ga", 0.3325, 0.9991, 0.0546], ["Ga", 0.1662, 0.1666, 0.0538], ["Ga", 0.333, 0.4994, 0.0535], ["Ga", 0.5007, 0.8332, 0.0544], ["Ga", 0.5013, 0.3333, 0.0541], ["Ga", 0.6659, 0.6659, 0.0544], ["Ga", 0.8333, 0.999, 0.0543], ["Ga", 0.667, 0.1673, 0.0545], ["Ga", 0.8333, 0.4976, 0.0538], ["Ga", 0.0006, 0.8326, 0.0541], ["Ga", 1.0, 0.3332, 0.0535], ["N", 0.0, 0.5, 0.0676], ["N", 0.1667, 0.8333, 0.0676], ["N", 0.0, 0.0, 0.0676], ["N", 0.1667, 0.3333, 0.0676], ["N", 0.3333, 0.6667, 0.0676], ["N", 0.3333, 0.1667, 0.0676], ["N", 0.5, 0.5, 0.0676], ["N", 0.6667, 0.8333, 0.0676], ["N", 0.5, 0.0, 0.0676], ["N", 0.6667, 0.3333, 0.0676], ["N", 0.8333, 0.6667, 0.0676], ["N", 0.8333, 0.1667, 0.0676], ["Ga", 0.0, 0.5, 0.1085], ["Ga", 0.1667, 0.8333, 0.1085], ["Ga", 0.0, 0.0, 0.1085], ["Ga", 0.1667, 0.3333, 0.1085], ["Ga", 0.3333, 0.6667, 0.1085], ["Ga", 0.3333, 0.1667, 0.1085], ["Ga", 0.5, 0.5, 0.1085], ["Ga", 0.6667, 0.8333, 0.1085], ["Ga", 0.5, 0.0, 0.1085], ["Ga", 0.6667, 0.3333, 0.1085], ["Ga", 0.8333, 0.6667, 0.1085], ["Ga", 0.8333, 0.1667, 0.1085], ["N", 0.1667, 0.6667, 0.1219], ["N", 0.3333, 1.0, 0.1219], ["N", 0.1667, 0.1667, 0.1219], ["N", 0.3333, 0.5, 0.1219], ["N", 0.5, 0.8333, 0.1219], ["N", 0.5, 0.3333, 0.1219], ["N", 0.6667, 0.6667, 0.1219], ["N", 0.8333, 1.0, 0.1219], ["N", 0.6667, 0.1667, 0.1219], ["N", 0.8333, 0.5, 0.1219], ["N", 0.0, 0.8333, 0.1219], ["N", 1.0, 0.3333, 0.1219], ["Ga", 0.1667, 0.6667, 0.1627], ["Ga", 0.3333, 1.0, 0.1627], ["Ga", 0.1667, 0.1667, 0.1627], ["Ga", 0.3333, 0.5, 0.1627], ["Ga", 0.5, 0.8333, 0.1627], ["Ga", 0.5, 0.3333, 0.1627], ["Ga", 0.6667, 0.6667, 0.1627], ["Ga", 0.8333, 1.0, 0.1627], ["Ga", 0.6667, 0.1667, 0.1627], ["Ga", 0.8333, 0.5, 0.1627], ["Ga", 0.0, 0.8333, 0.1627], ["Ga", 1.0, 0.3333, 0.1627], ["N", 0.0, 0.5, 0.1761], ["N", 0.1667, 0.8333, 0.1761], ["N", 0.0, 0.0, 0.1761], ["N", 0.1667, 0.3333, 0.1761], ["N", 0.3333, 0.6667, 0.1761], ["N", 0.3333, 0.1667, 0.1761], ["N", 0.5, 0.5, 0.1761], ["N", 0.6667, 0.8333, 0.1761], ["N", 0.5, 0.0, 0.1761], ["N", 0.6667, 0.3333, 0.1761], ["N", 0.8333, 0.6667, 0.1761], ["N", 0.8333, 0.1667, 0.1761], ["Ga", 0.0, 0.5, 0.217], ["Ga", 0.1667, 0.8333, 0.217], ["Ga", 0.0, 0.0, 0.217], ["Ga", 0.1667, 0.3333, 0.217], ["Ga", 0.3333, 0.6667, 0.217], ["Ga", 0.3333, 0.1667, 0.217], ["Ga", 0.5, 0.5, 0.217], ["Ga", 0.6667, 0.8333, 0.217], ["Ga", 0.5, 0.0, 0.217], ["Ga", 0.6667, 0.3333, 0.217], ["Ga", 0.8333, 0.6667, 0.217], ["Ga", 0.8333, 0.1667, 0.217], ["N", 0.1667, 0.6667, 0.2303], ["N", 0.3333, 1.0, 0.2303], ["N", 0.1667, 0.1667, 0.2303], ["N", 0.3333, 0.5, 0.2303], ["N", 0.5, 0.8333, 0.2303], ["N", 0.5, 0.3333, 0.2303], ["N", 0.6667, 0.6667, 0.2303], ["N", 0.8333, 1.0, 0.2303], ["N", 0.6667, 0.1667, 0.2303], ["N", 0.8333, 0.5, 0.2303], ["N", 0.0, 0.8333, 0.2303], ["N", 1.0, 0.3333, 0.2303], ["H", 0.3333, 1.0, 0.2516], ["H", 0.1667, 0.1667, 0.2516], ["H", 0.3333, 0.5, 0.2516], ["H", 0.5, 0.8333, 0.2516], ["H", 0.6667, 0.6667, 0.2516], ["H", 0.6667, 0.1667, 0.2516], ["H", 0.8333, 0.5, 0.2516], ["H", 0.0, 0.8333, 0.2516], ["H", 1.0, 0.3333, 0.2516], ["O", 0.2717, 0.1045, 0.9049], ["Dy", 0.8032, 0.6374, 0.8757], ["Mg", 0.8279, 0.9868, 0.9433], ["O", 0.4596, 0.2987, 0.7876], ["Dy", 0.466, 0.1279, 0.9353], ["O", 0.6696, 0.5711, 0.9108], ["O", 0.5041, 0.4827, 0.9613], ["Dy", 0.4576, 0.1092, 0.7727], ["O", 0.4549, 0.9935, 0.6753], ["O", 0.9873, 0.0068, 0.625], ["O", 0.3889, 0.6972, 0.9608], ["O", 0.6708, 0.854, 0.6258], ["Dy", 0.369, 0.5702, 0.8617], ["O", 0.4941, 0.0033, 0.9644], ["Dy", 0.8304, 0.9567, 0.8792], ["O", 0.8464, 0.0417, 0.6735], ["O", 0.3597, 0.6718, 0.7287], ["Dy", 0.673, 0.9513, 0.7613], ["Mg", 0.666, 0.4759, 0.9459], ["O", 0.0315, 0.8661, 0.6798], ["O", 0.1803, 0.6462, 0.7937], ["O", 0.5773, 0.1971, 0.8913], ["Dy", 0.3107, 0.3133, 0.8136], ["Dy", 0.8695, 0.1341, 0.8174], ["O", 0.9355, 0.3961, 0.7267], ["O", 0.5605, 0.4379, 0.7141], ["Mg", 0.7956, 0.3383, 0.6418], ["Dy", 0.0475, 0.9679, 0.7865], ["O", 0.6375, 0.3346, 0.6261], ["O", 0.0806, 0.0472, 0.7455], ["O", 0.1093, 0.7279, 0.8474], ["Dy", 0.1628, 0.1468, 0.9396], ["Mg", 0.073, 0.2171, 0.7582], ["O", 0.6124, 0.9928, 0.7211], ["O", 0.8164, 0.6338, 0.964], ["O", 0.8742, 0.1455, 0.7515], ["Dy", 0.8459, 0.1863, 0.7059], ["O", 0.9519, 0.3537, 0.8955], ["O", 0.2111, 0.4049, 0.7498], ["O", 0.5169, 0.526, 0.6234], ["O", 0.8567, 0.6913, 0.6287], ["Dy", 0.9558, 0.3121, 0.94], ["O", 0.3632, 0.889, 0.911], ["O", 0.8474, 0.4766, 0.8572], ["O", 0.1406, 0.3118, 0.9592], ["O", 0.3193, 0.1795, 0.6207], ["O", 0.7191, 0.234, 0.6774], ["Dy", 0.8189, 0.3174, 0.7654], ["Dy", 0.5235, 0.634, 0.9327], ["O", 0.9916, 0.4965, 0.6292], ["Dy", 0.0274, 0.6988, 0.6537], ["O", 0.0983, 0.1733, 0.7974], ["O", 0.6306, 0.7478, 0.678], ["Dy", 0.602, 0.7561, 0.8156], ["Dy", 0.3855, 0.3533, 0.6482], ["Mg", 0.405, 0.1929, 0.8736], ["O", 0.6695, 0.8232, 0.9611], ["O", 0.7401, 0.0954, 0.8571], ["Dy", 0.997, 0.1872, 0.6435], ["Dy", 0.6402, 0.0124, 0.6523], ["O", 0.8119, 0.1322, 0.9625], ["Dy", 0.1461, 0.4887, 0.7137], ["Dy", 0.1987, 0.5308, 0.6494], ["O", 0.1752, 0.6633, 0.6828], ["Dy", 0.1012, 0.2802, 0.8781], ["O", 0.4116, 0.5402, 0.8138], ["Dy", 0.1813, 0.8842, 0.8835], ["Dy", 0.9742, 0.7739, 0.9388], ["O", 0.0561, 0.6752, 0.9059], ["Dy", 0.5425, 0.2267, 0.7023], ["Dy", 0.8352, 0.8475, 0.6553], ["O", 0.0364, 0.5125, 0.9601], ["O", 0.479, 0.8266, 0.789], ["Mg", 0.5179, 0.6778, 0.6431], ["O", 0.3597, 0.6813, 0.6245], ["O", 0.3565, 0.5118, 0.675], ["O", 0.4572, 0.7885, 0.8474], ["O", 0.154, 0.475, 0.8554], ["O", 0.8057, 0.9228, 0.7968], ["O", 0.6557, 0.1108, 0.7859], ["Dy", 0.3367, 0.6043, 0.7731], ["O", 0.1738, 0.8305, 0.6244], ["O", 0.3617, 0.0049, 0.8551], ["Dy", 0.976, 0.5437, 0.8146], ["O", 0.0534, 0.3269, 0.6809], ["O", 0.6565, 0.9112, 0.9101], ["O", 0.5035, 0.0132, 0.6209], ["O", 0.975, 0.1244, 0.9132], ["O", 0.9356, 0.3408, 0.8044], ["O", 0.3506, 0.0239, 0.7297], ["Dy", 0.3387, 0.0217, 0.642], ["Dy", 0.3907, 0.8655, 0.7106], ["O", 0.9926, 0.1114, 0.8517], ["O", 0.818, 0.1832, 0.6245], ["Mg", 0.0373, 0.5417, 0.8754], ["O", 0.3308, 0.1585, 0.9631], ["O", 0.1615, 0.8164, 0.9602], ["O", 0.6176, 0.2701, 0.7454], ["O", 0.2457, 0.9734, 0.7948], ["O", 0.5724, 0.6461, 0.7597], ["O", 0.3395, 0.1752, 0.6797], ["O", 0.1954, 0.353, 0.625], ["Dy", 0.3015, 0.8317, 0.8193], ["O", 0.9496, 0.8464, 0.8942], ["Dy", 0.175, 0.0275, 0.708], ["Dy", 0.6189, 0.4671, 0.7606], ["Dy", 0.5268, 0.9712, 0.8769], ["O", 0.8173, 0.5123, 0.7823], ["O", 0.6523, 0.3066, 0.9588], ["Mg", 0.545, 0.8907, 0.9454], ["Mg", 0.7703, 0.2834, 0.8742], ["Dy", 0.2205, 0.6792, 0.9345], ["O", 0.336, 0.5759, 0.9065], ["Dy", 0.5099, 0.6046, 0.7102], ["O", 0.7109, 0.7468, 0.8543], ["O", 0.9875, 0.9673, 0.9601], ["O", 0.3299, 0.3261, 0.8595]]}, "definitions": "The barrier for holes is the channel's valence edge less the insulator's, and that for electrons is the insulator's conduction edge less the channel's. By our own rule, the glass's valence edge passes over one filled level for every 20 anions, which in oxides usually puts it 0.2 to 0.7 eV under the highest, and with nitrogen can put it further. Its conduction edge passes over up to as many empty levels that are spread over fewer than ten atoms.", "notes_on_the_results": {"known_limit": "Against 12 measured cases on GaN and SiC, ten of this method's conduction edges were within about 0.8 eV, as often high as low. MgO's was about 3 eV too low, and that of an oxide of Al and Ti 1.5 eV too high. So a change in the barrier for electrons between insulators was no better than predicting none. Where our DFT code holds a lanthanide's 4f shell in the core, it uses pslibrary's PAW files with an added f projector. That projector was set by agreement with VASP, so a repeat in VASP isn't wholly independent. "}, "run_times": ["r²SCAN and HSE06 on the channel's crystal in our DFT code (4 atoms): 11 s on 16 vCPUs (Intel Xeon).", "melt, quench and vibrations of the glass with PET-MAD, 6 runs (96 atoms): 2,315 to 2,962 s each on 4 vCPUs (AMD EPYC).", "r²SCAN relaxation of the glass in our DFT code, 6 runs (96 atoms): 80 to 726 s each on 16 vCPUs (AMD EPYC, Intel Xeon).", "levels of the glass in our DFT code, once with HSE06 and twice with dielectric-dependent PBE0, 6 runs (96 atoms): 178 to 301 s each on 16 vCPUs (AMD EPYC, Intel Xeon).", "melt and quench of the insulator on the channel with PET-MAD, 10 runs (285 atoms): 971 to 2,263 s each on 16 vCPUs (AMD EPYC, Intel Xeon).", "r²SCAN relaxation of the stack in our DFT code, 10 runs (375 atoms): 327 to 1,827 s each on 16 vCPUs (AMD EPYC, Intel Xeon)."]}